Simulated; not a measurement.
{"formula": "YScSe3", "space_group": "C2/m", "property": "point defect", "of": {"defect": "Se vacancy", "site": ["Se", "4i", 0.25, 0, 0.743]}, "method": {"name": "r²SCAN+rVV10 supercell at one k-point, searched from several starting structures in PBEsol, corrected for its size, and set against HSE06's band edges", "program": "VASP 6.6.1, with our DFT code for the band edges and the permittivity, and pydefect 0.10.1 for the correction", "known_error": "Seven anion vacancies' levels were 0.6 eV from measured ones on average; formation energies were 0.5 eV off for Schottky and Frenkel pairs, nearly all in halides, and a like calculation of neutral oxygen vacancies was 0.8 eV off."}, "caution": "Some of these results are doubtful; see the notes after them.", "structure": {"cell": {"a": 6.822, "b": 12.063, "c": 6.68, "beta": 109.79}, "sites": [["Y", "4g", 0, 0.3318, 0], ["Sc", "2a", 0, 0, 0], ["Sc", "2d", 0, 0.5, 0.5], ["Se", "4i", 0.25, 0, 0.743], ["Se", "8j", 0.244, 0.156, 0.2535]], "relaxed_in": "r²SCAN+rVV10", "starting_structure": "a calculated one from the Alexandria database"}, "values": {"host_band_gap_eV": 1.44, "stable_charges": [2, 1, 0], "further_charges_may_be_stable": true, "transition_levels": [{"charges": "+2/+1", "above_valence_band_eV": 1.39, "below_conduction_band_eV": 0.05, "kind": "shallow donor"}, {"charges": "+1/0", "above_valence_band_eV": 1.43, "below_conduction_band_eV": 0.01, "kind": "shallow donor"}], "formation_energy_with_fermi_level_at_valence_band_top_eV": {"+2": -0.2, "+1": 1.19, "0": 2.62}, "formation_energy_with_fermi_level_in_mid_gap_eV": 1.24, "growth_for_these_energies": {"favours_the_defect": "most", "chemical_potentials_from_elements_at_0_K_eV": {"Se": -1.92}, "in_equilibrium_with": ["the phases into which the crystal would decompose, in its place", "solid Sc₂Se₃ from the Materials Project", "solid Sc₃Se₄ (structure by analogy)"]}, "opposite_growth": {"chemical_potentials_from_elements_at_0_K_eV": {"Se": -0.23}, "in_equilibrium_with": ["the phases into which the crystal would decompose, in its place", "solid Y₂Se₃ from the Materials Project", "solid Y₈Se₁₅ (structure by analogy)"], "adds_to_formation_energy_eV": 1.69}}, "ground_state": {"method": "r²SCAN+rVV10", "program": "our DFT code", "energy_above_hull_meV_per_atom": 25, "magnetic_order": "none"}, "notes_on_the_results": {"notes": ["Charges from +2 to 0 were calculated, in a supercell of 50 atoms whose images lie 11.0 Å apart. There, at one mean-value k-point, away from Γ, VASP relaxed six defect structures with PBEsol, and then, with r²SCAN+rVV10, the best at each charge that the defect held. A relaxation stops, often at its first step in the second functional, once it is predicted to gain under 4 meV more in the first or 8 meV in the second, and that gain is counted. One that runs out of steps may have up to 50 meV left. The size correction (after Kumagai and Oba) uses a static permittivity of 18 to 26 by axis. Of two sites it is on the one that is lowest at a charge of +2, by 0.18 eV in PBEsol. Its other charges were started only there, and on another site its levels may differ.", "Aligned by the mean electrostatic potential, HSE06's valence-band top lies 0.22 eV below r²SCAN+rVV10's, and its conduction-band bottom 0.23 eV above r²SCAN+rVV10's, whose gap is 0.99 eV with the supercell's settings. Unless it is said below, a deep level stays put while those edges move, so its depth changes by that edge's shift.", "The level (+2/+1) is shallow: no deeper state of its electron was found by a search that began in PBEsol, and a hydrogen-like model with a calculated band mass of 0.42 free-electron masses binds it by roughly 0.051 eV. The level (+1/0) is shallow: no deeper state of its electron was found by a search that began in PBEsol, and a hydrogen-like model with a calculated band mass of 0.42 free-electron masses binds it by roughly 0.013 eV.", "At a charge of +2, its 2 nearest Sc (at first 2.72 to 2.80 Å away) move about 0.25 Å outwards, and its 2 nearest Y (at first 2.83 Å away) move about 0.25 Å outwards.", "These energies put the crystal 25 meV per atom above its competing phases of other formulas, which is within the functional's error, so it is taken as level with them, which narrows the chemical potentials' range or fixes them.", "No run was made at a negative charge, since the search stops where PBEsol shows no level of the defect's own for more electrons, so such a state isn't ruled out.", "With the Fermi level less than 0.10 eV above the valence-band top its energy is below zero, so it would form until it had pushed the Fermi level back.", "The remaining notes are on the crystal's structure and ground state.", "At its size, the gap in r²SCAN+rVV10 is typically 20 to 40% too narrow, by our tests, and can be under half the real one."]}, "run_times": {"this_property": ["Our DFT code, r²SCAN single point, 2 runs (10 atoms): 8 s (36 k-points) and 21 s (180 k-points) on 4 vCPUs (AMD EPYC).", "Our DFT code, r²SCAN single point with band energies, 3 runs (10 atoms): from 12 s (80 k-points, bands at 4 k-points) to 25 s (36 k-points, bands at 68 k-points) on 4 vCPUs (AMD EPYC), summing to 50 s.", "Our DFT code, HSE06 single point (10 atoms, 4×4×4 k-mesh): 78 s on 16 vCPUs (AMD EPYC).", "Our DFT code, r²SCAN DFPT Γ-point phonons, permittivity and Born charges with their ground state (10 atoms, 4×4×4 k-mesh, further k-points of its own for the field's response): 65 s on 16 vCPUs (AMD EPYC).", "pydefect, finite-size charge corrections, 5 runs: 2 to 3 s each on 4 vCPUs, summing to 12 s.", "Its runs, timed or not, include those on the perfect crystal, and any on an element, but not those behind its hull of competing phases."]}}